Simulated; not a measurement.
{"formula": "Np(PO4)Cl", "space_group": "C2/m", "property": "Bader charges", "method": {"name": "r²SCAN+U (U = 1 eV on Np), with Bader's analysis of the density", "program": "our DFT code", "known_error": "In our tests on over 100 crystals, our DFT code's and VASP's mean charges of an element differed by 0.01 e in the median, and by about 0.3 e at most, in perchlorates, where our DFT code's match a calculation with all the electrons."}, "notes": ["A Bader charge is not an oxidation state: in a salt it's usually smaller, and in an alloy it also counts how the atoms share the space.", "Our own script averages the atoms' charges, and gives any maximum of the density on a bond between two like atoms of a non-metal or metalloid to those atoms.", "The values leave out spin–orbit coupling.", "The remaining notes are on the crystal's structure and ground state.", "The ground state's moments on neptunium are the spins alone, without the orbital moments that spin–orbit coupling brings. The real moments on neptunium, and their order, may be quite different, or they may vanish.", "r²SCAN+U can choose the wrong magnetic order, or give one to a crystal that really has none."], "structure": {"cell": {"a": 9.715, "b": 6.899, "c": 6.486, "beta": 104.1}, "sites": [["Np", "4i", 0.2361, 0, 0.1523], ["P", "4i", 0.3649, 0, 0.7372], ["O", "4i", 0.2882, 0, 0.5027], ["O", "4i", 0.4757, 0, 0.2329], ["O", "8j", 0.1855, 0.3253, 0.1468], ["Cl", "4i", 0.0215, 0, 0.7616]], "relaxed_in": "r²SCAN+U (U = 1 eV on Np)", "starting_structure": "a calculated one from the Alexandria database"}, "values": {"mean_charges_e": {"Np": 2.68, "P": 3.89, "O": -1.49, "Cl": -0.63}, "mean_basin_volumes_Å3": {"Np": 16.3, "P": 2.8, "O": 14.8, "Cl": 27.1}}, "ground_state": {"method": "r²SCAN+U", "program": "our DFT code", "energy_above_hull_meV_per_atom": 0, "magnetic_order": "antiferromagnetic"}, "run_times": {"this_property": ["Our DFT code, r²SCAN+U single point with Bader charges (28 atoms, 96 k-points, spin-polarised): 70 s on 16 vCPUs (Intel Xeon)."]}}